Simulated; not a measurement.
{"formula": "Au2PuCl6", "space_group": "C2/c", "property": "magnetic ground state among collinear orders", "method": {"name": "r²SCAN+rVV10", "program": "dft", "known_error": "On compounds of Ce, Yb and the actinides in our tests, it told rightly whether a magnet has a net moment or is an antiferromagnet in 29 of 41, and gave moments to 30 of 43 that have no magnetic order."}, "notes": ["The moments are spins alone, and a site's is that within a sphere whose radius is about 0.4 of its atom's shortest bond.", "A label such as Cl2 counts that element's sites, in the structure's order.", "The values with spin–orbit coupling rest on a further run, with no atom moved and the spins started along c. All the others leave it out. A small change in an actinide's spin doesn't show that the coupling matters little.", "The polarisation is averaged over about 0.1 eV.", "A partly filled 5f shell has several states in r²SCAN, and a calculation can end in one that is up to 0.1 eV per atom above the lowest, with another gap and another ranking of the magnetic orders.", "The moments on plutonium are the spins alone, without the orbital moment, which opposes the spin and is usually as large or larger. The real moments on plutonium, and their order, may be quite different, or they may vanish.", "Without a U, r²SCAN+rVV10 can turn an insulating oxide or halide with moments into a metal.", "r²SCAN+rVV10 can give a metal moments that are too large, or that the real one lacks, and can choose the wrong order."], "caution": "Some of these results are doubtful; see the notes after them.", "values": {"magnetic_order": "ferromagnetic", "kind_of_order_is_decided_in_this_method": false, "net_moment_μB_per_formula_unit": 4.18, "magnetisation_T": 0.2, "site_moments_μB": {"Pu": 3.95, "Cl2": -0.04}, "spin_polarisation_at_fermi_level_percent": 62, "with_spin_orbit": {"sizes_of_spin_moments_μB": {"Pu": 3.76}, "net_spin_moment_μB_per_formula_unit": 4.01}, "without_it_on_the_same_k_points": {"sizes_of_spin_moments_μB": {"Pu": 3.95}, "net_spin_moment_μB_per_formula_unit": 4.17}, "list_of_orders": [{"order": "spins opposed in none of the Pu–Pu pairs at 4.16 Å and half at 7.48 Å", "energy_meV_per_magnetic_atom": -0.8}, {"order": "spins opposed in none of the Pu–Pu pairs at 4.16 Å and all at 7.48 Å", "energy_meV_per_magnetic_atom": -0.1}, {"order": "parallel spins", "energy_meV_per_magnetic_atom": 0}, {"order": "spins opposed in half of the Pu–Pu pairs at 4.16 Å and all at 7.48 Å", "energy_meV_per_magnetic_atom": 3.1}, {"order": "spins opposed in all of the Pu–Pu pairs at 4.16 Å and all at 7.48 Å", "energy_meV_per_magnetic_atom": 7.2}]}, "structure": {"cell": {"a": 12.509, "b": 12.362, "c": 6.376, "beta": 98.13}, "sites": [["Au", "8f", 0.1181, 0.0016, 0.3356], ["Pu", "4e", 0, 0.3921, 0.25], ["Cl", "8f", 0.1171, 0.4381, 0.6248], ["Cl", "8f", 0.1255, 0.2617, 0.1111], ["Cl", "8f", 0.1263, 0.1347, 0.5915]], "relaxed_in": "r²SCAN+rVV10", "starting_structure": "a calculated one from the Alexandria database"}, "ground_state": {"method": "r²SCAN+rVV10", "program": "dft", "energy_above_hull_meV_per_atom": 77}, "notes_on_the_results": {"notes": ["By their coarse meshes of k-points, the list's energies can be several meV off.", "The crystal's relaxation moved far from the starting structure.", "The magnetic order is undecided, since the lowest states are too close to rank with confidence. One of them has opposed spins and no net moment, and the values are for another.", "No state is clearly lower than this one, of those found from 17 collinear starts. The list's distances and energies, per Pu, are from rougher runs with fewer k-points, on the structure relaxed from parallel spins. With the full k-points, and relaxed only where that promised a gain, the best other state lies 0.5 meV per Pu lower. That is so slight that parallel spins are shown by convention. The list leaves out further states, from +7.6 up.", "It isn't a half-metal: the minority spin has a gap of 1.36 eV, but the Fermi level lies 0.09 eV below it. r²SCAN puts the filled 5f levels of plutonium too high and the empty ones too low, which can close a gap, and then makes its magnetic order and spin polarisation unreliable."]}}